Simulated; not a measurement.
{"formula": "CsPbPO4", "space_group": "Pnma", "property": "band gap under pressure", "method": {"name": "r²SCAN, from cells of slightly less and more volume with the shape and atoms relaxed, at 0 K", "program": "dft", "known_error": "In our tests of r²SCAN on nine mostly stiff crystals without moments, the gap's dE/d ln V was on average 1.0 eV from the measured one and its dE/dP 7 meV per GPa, though a soft crystal's error per GPa can be many times that."}, "notes": ["The slopes leave out spin–orbit coupling, which can change them.", "The remaining notes are on the crystal's structure and ground state.", "The gap in r²SCAN is typically 20 to 30% too narrow, by our tests.", "With spin–orbit coupling a gap in r²SCAN is usually too narrow, so it needn't be nearer the real one than the gap without."], "caution": "Some of these results are doubtful; see the notes after them.", "structure": {"cell": {"a": 9.956, "b": 5.672, "c": 9.092}, "sites": [["Cs", "4c", 0.0235, 0.25, 0.1492], ["Pb", "4c", 0.1582, 0.25, 0.593], ["P", "4c", 0.3336, 0.25, 0.9129], ["O", "4c", 0.3981, 0.25, 0.7599], ["O", "4c", 0.4432, 0.25, 0.0351], ["O", "8d", 0.2448, 0.0267, 0.9336]], "relaxed_in": "r²SCAN", "starting_structure": "a calculated one from the Materials Project"}, "values": {"gap_slope_with_pressure_meV_per_GPa": -19.7, "gap_slope_with_log_volume_eV": 0.47, "least_direct_gap_slope_with_log_volume_eV": -0.34, "hydrostatic_bulk_modulus_GPa": 24.0}, "ground_state": {"method": "r²SCAN", "program": "dft", "energy_above_hull_meV_per_atom": 0, "band_gap_eV": 4.57, "band_gap_with_spin_orbit_eV": 3.94, "magnetic_order": "none"}, "notes_on_the_results": {"notes": ["With 2% less and more volume (steps of 0.02 in ln V), and the shape and atoms relaxed, the pressure changes by +0.52 and −0.44 GPa, which is a bulk modulus of 24.0 GPa. Each 1% of volume changes a by −0.01%, b by 0.05% and c by 0.95%.", "The r²SCAN gap changes by −11 meV when squeezed and by +8 meV when stretched, so dE/d ln V is 0.47 eV and dE/dP is −19.7 meV per GPa.", "The least direct gap changes by +6 meV when squeezed and by −8 meV when stretched, so its dE/d ln V is −0.34 eV and its dE/dP is 14.2 meV per GPa.", "A slope of under 1 eV in the volume is within the method's error, so even its sign is unsure."]}, "run_times": {"this_property": ["r²SCAN relaxation in a fixed cell, 8 runs (28 atoms, 90 k-points): from 19 s (2 steps) to 51 s (7 steps) on 16 vCPUs, summing to 4.5 min.", "r²SCAN single point with band energies, 3 runs (28 atoms, 24 k-points): from 21 s (bands at 56 k-points) to 24 s (bands at 55 k-points) on 16 vCPUs (AMD EPYC), summing to 68 s.", "Together these used 91 vCPU-minutes."]}}